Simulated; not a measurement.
{"molecule": "Mg(vinyl)2", "what": "The cross section and rate for the ionisation of divinylmagnesium by electrons, with its polarisability, in the gas", "formula": "C4H6Mg", "ligands": {"vinyl": "vinyl"}, "about": "Each species is calculated as one molecule in vacuum, in its lowest form found. Molecules are chosen to fill series, and some have never been made.", "series": ["The ions of M(vinyl)2, in the gas", "The ions of Mg(vinyl)X, in the gas", "The ions of MgX2, in the gas", "The ions of MgCp₂₋ₙ(vinyl)ₙ, in the gas", "The ions of MgH₂₋ₙ(vinyl)ₙ, in the gas", "The ions of Mg(vinyl)₂₋ₙClₙ, in the gas"], "method": {"structure": "The lowest form found of the neutral, a singlet, from starts that the learned potential OrbMol-v2 proposed. It was relaxed in ωB97X-D3(BJ), in PySCF.", "cross_section": "The binary-encounter-Bethe (BEB) model of Kim and Rudd (Phys. Rev. A 50, 3954), a formula with no fitted constant, on the binding and kinetic energies of Hartree–Fock orbitals from PySCF 2.15.1. Those are in def2-TZVP. The level with the largest share (98%) of the orbital that ωB97X-D3(BJ)'s ion lacks is moved to ωB97M-V's vertical ionisation energy, as is any that lies above that, and the others keep Hartree–Fock's energies, which are often too deep. The rates depend strongly on those levels, so they're rougher than the peak. It's the total over all the ions that a collision gives, but leaves out excitation followed by autoionisation. Orbitals of like energies are listed together. Atoms beyond Ne have that basis uncontracted, and SBKJC core potentials, after Huo and Kim (Chem. Phys. Lett. 319, 576). Ionisation from those cores is left out.", "on_G₀W₀'s_levels": "The same sum, on ωB97X-D3(BJ)'s orbitals in that basis, with their binding energies from PySCF's G₀W₀ (density-fitted, by analytic continuation), and with no level moved. Each estimates a band of the photoelectron spectrum, without spin–orbit coupling, though beyond about 20 eV a real band often breaks up into satellites. Levels that DFT puts deeper than 40 eV only keep DFT's energies, and are marked so. A level's make-up is Löwdin's, in the free atoms' orbitals.", "dipole_and_polarisability": "ωB97M-V without its VV10 term, in PySCF, with all electrons in x2c-TZVPPall and diffuse functions. The polarisability is the electronic part alone, from the dipole in small static fields."}, "checks_against_measurements": ["On 13 measured peak cross sections of main-group molecules (etchants, CO2 and halides of Si, Ga, Ge and Sn), BEB on Hartree–Fock's levels is off by a mean of 1.54 Å² (20.6%), and it misses the limits that were set beforehand (20% in values, 50% in their differences, and 85% of those with the right sign). Its mean signed error is -9.8%, and its largest is 3.71 Å². Its differences between related molecules are 38% off, and 10 of the 11 that are clearly not zero have the right sign. On those 13, BEB on G₀W₀'s levels is off by 22.7%, and misses the limits too. On 7 more (alcohols, oxides of nitrogen and C2H2), which are too few to judge, the two are off by 12.5% and 20.6%, or 16.1% and 19.5% with a rough value for SiMe4.", "The rates, and the cross sections away from the peak, aren't checked.", "On 240 measured photoelectron bands up to 20 eV, of 50 small closed-shell molecules with no metal (matched in order), G₀W₀ is off by a mean of 0.24 eV (1.6%) and at most 1.0 eV, which passes the limit of 3% that was set beforehand. On 58 measured first bands of closed shells, many with heavy atoms, G₀W₀ is off by a mean of 0.15 eV (1.3%) and at most 0.5 eV, which passes the limit of 3% that was set beforehand. Radicals' aren't checked.", "On 16 measured polarisabilities (of hydrides, halides, three metallocenes and OsO4), ωB97M-V is off by a mean of 0.31 Å³ (3.6%), which passes the limit of 6% that was set beforehand, as do its trends. It had no case like this one, so this counts as unchecked."], "vertical_ionisation_energy_eV": {"ωB97M-V": 8.95, "PBE0-D3(BJ)": 8.58, "r²SCAN-D4": 8.34, "B2GP-PLYP-D3(BJ)": 8.86, "CCSD(T)": 8.99}, "Hartree–Fock_orbitals_[binding_eV,kinetic_eV,electrons]": [[9.7, 24.4, 4], [9.8, 29.3, 2, "moved to the ionisation energy"], [10.9, 24.9, 2], [14.5, 32.1, 4], [16.3, 26.1, 4], [20.2, 32.9, 4], [27.2, 40.2, 4], [304.9, 436.0, 8]], "BEB_cross_section_Å²": {"10 eV": 0.297, "12 eV": 1.48, "15 eV": 3.29, "20 eV": 6.21, "30 eV": 10.1, "50 eV": 12.9, "70 eV": 13.2, "100 eV": 12.5, "200 eV": 9.55, "500 eV": 5.44, "1000 eV": 3.26}, "its_peak": {"eV": 64, "Å²": 13.3}, "BEB_rate_coefficient_for_Maxwellian_electrons_m³_per_s": {"kT = 2 eV": {"value": 6.6e-16, "with_the_methods'_highest_and_lowest_ionisation_energies": [6.5e-16, 7.9e-16]}, "kT = 3 eV": {"value": 4.5e-15, "with_the_methods'_highest_and_lowest_ionisation_energies": [4.4e-15, 5e-15]}, "kT = 5 eV": {"value": 2.4e-14, "with_the_methods'_highest_and_lowest_ionisation_energies": [2.4e-14, 2.6e-14]}, "kT = 10 eV": {"value": 1.1e-13, "with_the_methods'_highest_and_lowest_ionisation_energies": [1.1e-13, 1.1e-13]}}, "on_G₀W₀'s_levels": {"G₀W₀_levels_[binding_eV,kinetic_eV,electrons,make-up]": [[9.3, 30.1, 2, "72% C 2p"], [9.8, 26.4, 4, "98% C 2p"], [10.4, 24.9, 2, "59% C 2p, 20% H 1s"], [13.4, 32.7, 4, "64% C 2p, 29% H 1s"], [15.1, 26.4, 4, "68% C 2p, 26% H 1s"], [18.2, 33.9, 2, "33% C 2p, 33% H 1s"], [18.3, 33.7, 2, "32% H 1s, 32% C 2p"], [23.5, 40.8, 4, "66% C 2s"], [278.9, 435.5, 8, "99% C 1s", "DFT's"]], "BEB_cross_section_Å²": {"10 eV": 0.168, "12 eV": 1.37, "15 eV": 3.28, "20 eV": 6.53, "30 eV": 10.8, "50 eV": 13.7, "70 eV": 14.0, "100 eV": 13.2, "200 eV": 10.1, "500 eV": 5.74, "1000 eV": 3.43}, "its_peak": {"eV": 64, "Å²": 14.0}, "BEB_rate_coefficient_for_Maxwellian_electrons_m³_per_s": {"kT = 2 eV": 6.2e-16, "kT = 3 eV": 4.4e-15, "kT = 5 eV": 2.5e-14, "kT = 10 eV": 1.1e-13}, "agreement": "Its first level, at 9.25 eV, is 3% above ωB97M-V's vertical ionisation energy. Its peak is 6% above that on Hartree–Fock's levels, and its rate at kT = 3 eV is 2% below theirs."}, "in_ωB97M-V": {"dipole_moment_D": 0.38, "mean_polarisability_Å³": 11.6}, "atoms_in_ωB97X-D3(BJ)_Å": "Mg 0.000 0.000 0.000; C -1.182 -2.730 0.141; C -1.346 -1.469 0.558; H -1.862 -3.541 0.408; H -0.351 -3.036 -0.496; H -2.224 -1.319 1.192; C 2.477 1.637 0.265; C 1.430 1.397 -0.534; H 3.256 2.363 0.026; H 2.624 1.121 1.214; H 1.423 1.991 -1.451", "run_times": ["ωB97X-D3(BJ) relaxations of a neutral species, with its vibrations, and its single points in four functionals and with spin–orbit coupling, and its ions at that structure, its Hartree–Fock orbitals and its dipole in small fields, in PySCF (11 atoms): 595 s on 4 vCPUs (AMD EPYC).", "ωB97X-D3(BJ) single points of a neutral and its cation, with the neutral's Hartree–Fock orbitals and G0W0 levels, in PySCF (11 atoms): 32 s on 4 vCPUs (Intel Xeon)."]}